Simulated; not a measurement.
{"formula": "Al2O3", "space_group": "Pbcn", "property": "core-level shift in X-ray photoemission", "of": {"line": "Al 2p", "reference": "aluminium, in space group 225"}, "method": {"name": "r²SCAN without spin–orbit coupling, with a core electron taken out of one atom in a supercell of 80 atoms, and the valence electrons relaxed (ΔSCF). Our own script subtracts the reference crystal's result", "program": "VASP 6.6.1, with our DFT code and pydefect 0.10.1 for a charged supercell's images", "known_error": "In our tests on 16 lines of oxides with a gap, 11 shifts were 0.4 to 1.5 eV above the measured ones, by 1.1 on average, and the others, which were Ti's and those of the narrow-gap Bi₂O₂Se, were up to 0.8 below them."}, "notes": ["The hole leaves the supercell charged. The screening part includes a correction of +0.75 eV for its periodic images, with the electrons' permittivity of 3.2 that our DFT code gives in r²SCAN.", "Where Al is bonded to oxygen or fluorine, as here, its line is less sure than usual. In our tests on oxides, a second code's shifts differed from VASP's by 0.3 to 0.5 eV.", "Counted from the valence band's top, as the known error's measurements of such crystals are too, a shift tells as much of that top as of the atom's charge. Counted from the Fermi level, as most spectra are, the line would lie higher by up to that top's real distance from the conduction band. The top is r²SCAN's, whose error differs between kinds of state, so a small shift between two crystals with unlike tops may be the functional's.", "A positive shift is a higher binding energy than the reference's. The initial-state part is from the level's depth in the ground state, and the screening part is positive where the hole is screened less well than in the reference. Satellites, vibrations and surfaces are left out.", "The level's depth is from the crystal's own cell, and the screening part from two runs of the supercell with the same settings, with the hole and without. There the hole's atom is a species of its own, and the others may have softer PAW files.", "The reference was calculated at its measured structure.", "The remaining notes are on the crystal's structure and ground state.", "The gap in r²SCAN is typically 20 to 30% too narrow, by our tests."], "structure": {"cell": {"a": 7.018, "b": 4.798, "c": 4.939}, "sites": [["Al", "8d", 0.1093, 0.2479, 0.031], ["O", "4c", 0, 0.9501, 0.25], ["O", "8d", 0.1541, 0.393, 0.3981]], "relaxed_in": "r²SCAN", "starting_structure": "a calculated one from the Materials Project"}, "values": {"binding_energy_from_the_valence_band_top_eV": 72.07, "binding_energy_shift_eV": -0.63, "initial_state_part_eV": -3.05, "screening_part_eV": 2.42, "counted_from": "the valence band's top", "reference_counted_from": "the Fermi level"}, "ground_state": {"method": "r²SCAN", "program": "our DFT code", "energy_above_hull_meV_per_atom": 101, "magnetic_order": "none"}, "notes_on_the_results": {"notes": ["The remaining notes are on the crystal's structure and ground state.", "The crystal lies 101 meV per atom above another structure of this formula, a measured one (COD 2300448) in space group R-3c."]}, "run_times": {"this_property": ["Our DFT code, r²SCAN DFPT permittivity and Born charges with their ground state (20 atoms, 72 k-points, further k-points of its own for the field's response): 12 s on 4 vCPUs (AMD EPYC 9R45).", "pydefect, image-charge correction: 2 s on 4 vCPUs (AMD EPYC).", "Its runs, timed or not, include those on its reference."]}}